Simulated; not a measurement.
{"formula": "Pr5Sn3", "space_group": "P6_3/mcm", "property": "surface energy and work function", "of": {"face": "(1 0 -1 1)", "termination": "Sn, with half a plane of Pr at 0.79 Å and Pr at 1.64 Å beneath it as cut"}, "method": {"name": "r²SCAN on a slab", "program": "our DFT code", "known_error": "In our r²SCAN tests on four faces of Fe and Ni, work functions were 0.25 to 1.0 eV too low, and Fe's mean surface energy matched measurement; other magnets' are untested."}, "notes": ["The slab was started in the crystal's magnetic order, and no other was tried at the face.", "The surface stress is rough: in our test on one face of a metal, it went from 0.8 to 1.9 N/m with the mesh and the thickness.", "The cut isn't flat, but goes round some atoms.", "The cut breaks 20.0 Pr–Sn (3.37 to 3.75 Å) and 18.0 Pr–Pr (3.47 to 4.15 Å) bonds per nm², for the two new faces together.", "The slab is bare and stoichiometric. A learned potential (PET-OMat) chose its cut and starting positions, from which r²SCAN relaxed it. A reconstruction may have been missed, and no other thickness was tried.", "The values leave out spin–orbit coupling.", "The remaining notes are on the crystal's structure and ground state.", "Pr is calculated as trivalent, with its 4f electrons held in the core, so their moment and levels are left out. Its PAW file is pslibrary's, regenerated with an added f projector that was set by agreement with VASP.", "The ground state's values with spin–orbit coupling are our DFT code's without it, plus the changes that VASP finds in r²SCAN, since our DFT code can't add it with our PAW files that hold 4f electrons in the core."], "caution": "The crystal's structure or ground state is in some doubt; see the notes after the results.", "structure": {"cell": {"a": 9.372, "c": 6.945}, "sites": [["Pr", "4d", "1/3", "2/3", 0], ["Pr", "6g", 0.2432, 0, 0.25], ["Sn", "6g", 0.6067, 0, 0.25]], "relaxed_in": "r²SCAN", "starting_structure": "a calculated one from the Materials Project", "slab": {"atoms": 32, "thickness_A": 10.6, "surface_cell": {"a": 9.37, "b": 11.66, "gamma": 66.3}}}, "values": {"surface_energy_J_per_m2": 1.0, "work_function_eV": 3.45, "tensile_surface_stress_averaged_over_directions_N_per_m": 0.2, "outer_atoms_move_out_from_slab_middle_A": {"Sn": -0.71}}, "ground_state": {"method": "r²SCAN", "program": "our DFT code", "energy_above_hull_meV_per_atom": 0, "magnetic_order_without_4f_moments": "ferromagnetic", "kind_of_order_is_decided_in_this_method": false}, "notes_on_the_results": {"notes": ["Another cut of this face gives 0.94 J/m².", "The remaining notes are on the crystal's structure and ground state.", "DFT often gives a metal weak moments, outside its 4f shells, that the real one lacks, so this one's may not be real. In the real crystal, ordered 4f spins can induce such weak moments, and set their order."]}, "run_times": {"this_property": ["The learned potential PET-OMat, first guess at the structure, which DFT may not use (16 atoms): 7 s on 4 vCPUs (Intel Xeon).", "The learned potential PET-OMat, screening and relaxations of candidate slabs, 3 runs (at most 96 atoms): from 58 s (1 face) to 4.6 min (12 faces) on 16 vCPUs (AMD EPYC), summing to 6.8 min.", "Our DFT code, r²SCAN relaxation in a fixed cell (32 atoms, 16 k-points, spin-polarised, cell with vacuum, 7 steps): 7.5 min on 4 vCPUs (AMD EPYC 9R45).", "Our DFT code, r²SCAN relaxation in a fixed cell, 2 runs (32 atoms, spin-polarised, cell with vacuum): 1.9 min (16 k-points, 11 steps) and 6.3 min (24 k-points, 7 steps) on 16 vCPUs.", "Our DFT code, r²SCAN single point, 2 runs (spin-polarised): 2.2 min (16 atoms, 384 k-points) and 2.4 min (32 atoms, 36 k-points, cell with vacuum) on 16 vCPUs (AMD EPYC).", "Our DFT code, r²SCAN single point (16 atoms, 360 k-points, spin-polarised): 4.8 min on 4 vCPUs (Intel Xeon Platinum 8488C).", "Our DFT code, r²SCAN single point, 2 runs (32 atoms, spin-polarised, cell with vacuum): 6 s (36 k-points) and 12 s (48 k-points) on one H100 GPU.", "Our DFT code, r²SCAN relaxation in a fixed cell, 3 runs (32 atoms, spin-polarised, cell with vacuum): from 2.6 min (16 k-points, 4 steps) to 12 min (16 k-points, 10 steps) on 16 vCPUs (AMD EPYC), summing to 18 min.", "Our DFT code, r²SCAN single point, 4 runs (spin-polarised): from 2.3 min (32 atoms, 30 k-points, cell with vacuum) to 20 min (32 atoms, 48 k-points, cell with vacuum) on 16 vCPUs (AMD EPYC), summing to 35 min.", "Together these used 20 vCPU-hours and 17 s of an H100.", "These runs were for 6 cuts of its faces together."]}}